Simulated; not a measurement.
{"formula": "Hf4PtN2", "space_group": "Cmcm", "property": "orbital make-up of the electronic states", "method": {"name": "r²SCAN, with Löwdin's projections of the states", "program": "our DFT code", "known_error": "In our tests on 61 crystals, our DFT code and VASP agreed within 0.05 eV on a centre and 1 point on a share nine times in ten, but another choice of orbitals often changes a share by 10 to 60% of itself, and typically moves a centre by 0.1 eV, or by 0.3 for an early metal's d and 0.7 for a metal's p."}, "notes": ["Our DFT code projects the states on free atoms' orbitals, made orthogonal by Löwdin's method, and our own script averages over energy, so counts and shares are approximate.", "A shell's centre is the mean energy of the middle 80% of its filled states, over all its element's atoms, and its marks are the means around their 10% and 90% points. Its count includes its share of the bonds, so a formally empty shell has one too.", "What a shell has below the lowest energy that is counted, as in the 2s bands of N, O and F, is left out, so its count can be short.", "Energies are from the Fermi level, and states are counted down to −12 eV. A shell may have gaps between its marks, so its centre is a mean and needn't be a level. Weight in a distant band can pull a mark far out, and the centre too.", "Densities of states are of both spins, and are converged to about 5%, except beside narrow peaks and in dips. Those at the Fermi level are averaged over about 0.1 eV, so beside a steep edge they take in its tail.", "The rest of the states lies in shells that aren't named, such as most elements' outer s, or in no orbital, as between the atoms. Most metals' empty p shells aren't projected on, so their neighbours' counts and shares take in part of that weight.", "These states are calculated without spin–orbit coupling, which would split Hf 5d and Pt 5d."], "structure": {"cell": {"a": 3.307, "b": 11.055, "c": 11.623}, "sites": [["Hf", "4a", 0, 0, 0], ["Hf", "4c", 0, 0.4215, 0.25], ["Hf", "8f", 0, 0.2649, 0.6076], ["Pt", "4c", 0, 0.1106, 0.25], ["N", "8f", 0, 0.3666, 0.0594]], "relaxed_in": "r²SCAN", "starting_structure": "a calculated one from the Alexandria database"}, "values": {"filled_shells": {"Hf 5d": {"electrons_per_atom": 2.7, "centre_eV": -3.12, "lower_mark_eV": -6.3, "upper_mark_eV": -0.5}, "Pt 5d": {"electrons_per_atom": 8.7, "centre_eV": -4.44, "lower_mark_eV": -5.5, "upper_mark_eV": -3.0}, "N 2p": {"electrons_per_atom": 4.1, "centre_eV": -5.32, "lower_mark_eV": -6.8, "upper_mark_eV": -3.6}}, "states_at_the_fermi_level_per_eV_per_atom": 0.43, "mean_states_per_eV_per_atom_in_ranges_from_the_fermi_level": {"−1.5 to 0 eV": 0.45, "−0.3 to 0 eV": 0.37, "0 to 0.3 eV": 0.47, "0 to 1.5 eV": 0.39}, "shares_at_the_fermi_level_percent": {"Hf 5d": 73, "Pt 5d": 11, "N 2p": 6, "the rest": 10}, "states_at_the_fermi_level_per_eV_per_atom_of_its_element": {"Hf 5d": 0.54, "Pt 5d": 0.34, "N 2p": 0.088}}, "ground_state": {"method": "r²SCAN", "program": "our DFT code", "energy_above_hull_meV_per_atom": 34, "magnetic_order": "none"}, "notes_on_the_results": {"notes": ["Within 1.5 eV of the Fermi level the density of states, per eV and atom and averaged over about 0.1 eV, is highest (0.84) at the lower end of that range. Within 1.5 eV of the Fermi level it is lowest (0.28) at +0.55 eV."]}, "run_times": {"this_property": ["Our DFT code, r²SCAN single point with density of states (14 atoms, 363 k-points, 2,646-point k-mesh for the density of states): 2.5 min on 16 vCPUs (Intel Xeon)."]}}